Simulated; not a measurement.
{"formula": "CsAgTiCl6", "space_group": "P312", "property": "band gap", "method": {"name": "HSE06, without phonons or spin–orbit coupling, but for the values that name the coupling", "program": "dft", "known_error": "In our tests on nine compounds of Cu with an early transition metal, HSE06 was usually too wide, by 0.3 eV on average, and in two such oxides of Ag it was within 0.25."}, "structure": {"cell": {"a": 6.726, "c": 7.382}, "sites": [["Cs", "1a", 0, 0, 0], ["Ag", "1d", "1/3", "2/3", 0.5], ["Ti", "1f", "2/3", "1/3", 0.5], ["Cl", "6l", 0.3919, 0.0405, 0.686]], "relaxed_in": "r²SCAN+rVV10", "starting_structure": "a calculated one from the Alexandria database"}, "values": {"band_gap_eV": 2.52, "gap_type": "direct", "valence_top_at": "Γ", "conduction_bottom_at": "Γ", "least_direct_gap_eV": 2.52, "band_gap_with_spin_orbit_eV": 2.48}, "ground_state": {"method": "r²SCAN+rVV10", "program": "dft", "energy_above_hull_meV_per_atom": 78, "band_gap_eV": 1.38, "magnetic_order": "none"}, "notes_on_the_results": {"notes": ["The gap with spin–orbit coupling is HSE06's, less the 0.04 eV that the coupling takes from the gap in r²SCAN on this structure.", "The remaining notes are on the crystal's structure and ground state.", "The crystal's relaxation began in space group C2 with 9 atoms in the primitive cell, and ended within 0.03 Å of the higher symmetry of space group P312."]}, "run_times": {"this_property": ["HSE06 single point with band energies (9 atoms, 63 k-points, bands at 7 k-points): 43 s on 16 vCPUs (Intel Xeon).", "r²SCAN single point, 2 runs (9 atoms): 13 s (32 k-points) and 37 s (144 k-points) on 4 vCPUs (Intel Xeon).", "r²SCAN single point with band energies, 2 runs (9 atoms, 32 k-points): 15 s (bands at 15 k-points) and 38 s (bands at 76 k-points) on 4 vCPUs (Intel Xeon).", "r²SCAN+SOC single point with band energies (9 atoms, 32 k-points, with a search for the band edges over many further k-points): 69 s on 16 vCPUs (Intel Xeon).", "Together these used 37 vCPU-minutes.", "Of these, the runs added for a study of the band edges with spin–orbit coupling (methods run: r²SCAN, r²SCAN+SOC) used 25 vCPU-minutes.", "A calculation may also rest on runs that weren't added for it."]}}